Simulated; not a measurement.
{"title": "A matched pair for the selective deposition of Co: Co(iPr-amd)₂, with aniline as the inhibitor, on TiN(100) and on Si₃N₄", "precursor": "Co(iPr-amd)₂ [bis(N,N'-diisopropylacetamidinato)cobalt]", "inhibitor": "aniline", "co-reactant": "H₂ [hydrogen]", "series": ["Selective deposition: each precursor, after aniline, on two surfaces. The first is bare TiN(100), and the second is amorphous Si₃N₄ with 4.3 NH₂ and 4.3 NH per nm²"], "method": "Plane-wave PAW DFT, on periodic slabs. Learned potentials quenched any glass and proposed the poses and paths, and r²SCAN+rVV10 refined the lowest, so it gives the structures, bond lengths and charges. The other functionals' energies are single points on those structures, with hybrids only where the slab has a gap. A lower pose or path may exist, and only a few sorts of first reaction were searched. On a layer those were up to three sorts at what is left of the surface, and one attack on the inhibitor.", "known_errors": "Such calculations failed our test of whether they predict a measured selectivity. A kinetic rule, which we fixed beforehand, turned their energies into a call of growth on one surface, on the other, or with no selectivity. It was right for 22 of 50 published cases (44%), where always saying “no selectivity” is right for 25. Of the 25 selective cases it got 6 and had 3 backwards, and it called 9 of the other 25 selective. Where all the functionals agreed it was right for 19 of 38. On 24 further cases it got 11, as does that same guess. This tests the slabs, the energies and that rule together, and says nothing of any one energy's accuracy. The simpler comparisons of rates that are given here weren't tested themselves, and neither they nor the methods' agreement should be read as a forecast of whether or where a film grows. Each surface is one small, ideal patch, which is taken to stay as it is. A rate is that of the most reactive site that was found, however scarce, so a face with few such sites can seem as reactive as one with many. Steps, grain boundaries, dirt, later reactions, the precursor's decomposition in the gas and the growth of nuclei are left out, so a ratio of first steps' rates isn't a film's selectivity. This method's transition states missed our check against measurements: r²SCAN+rVV10 put 18 of 19, mostly of small molecules on silicon and metals, lower against the gas than experiments do, and was off by 0.38 eV on average (76% of their mean size, or 3.7 decades in a rate at 250 °C), and rev-vdW-DF2 by 0.30 eV (59%). A second check judged r²SCAN+rVV10's mean errors by pass marks that we fixed beforehand. Its measurements are mostly of small molecules, and its desorptions mostly of weakly bound ones, near 200 K. The 55 free-energy barriers to desorption from metals were 22% off, mostly too high, which passes, but is no better than guessing one value for all (rev-vdW-DF2 was 30% off, mostly too low, and misses). Without Au and Ag r²SCAN+rVV10's error is 32%, which would miss. The 31 on bare oxides and graphite were 18% off, which passes (rev-vdW-DF2 was 29% off, and misses). The 20 prefactors of desorption were 1.5 decades off, mostly too high, which only just passes, but is no better than guessing one value for all. The 16 free-energy barriers to a first reaction on metals were 26% off, mostly too low, which misses (rev-vdW-DF2 was 26% off, mostly too low, and misses). The 14 free-energy barriers to a layer's decomposition on metals were 51% off, mostly too high, which misses, and is no better than guessing one value for all (rev-vdW-DF2 was 50% off, and misses). The worst was four times too high, in a perfect layer that left its fragments no free site, and 3 more layers gave no value. The 10 chances that a precursor reacts at a collision were 4.2 decades off, too high in 8, which misses, and is no better than guessing one value for all (rev-vdW-DF2 was 4.0 decades off, too high in 8, and misses). About half of those references are our estimates from the dose that saturates a face, whereas the calculation is for its best site. The 12 chances that H₂ or CH₄ reacts at a collision with a metal were 1.6 decades off, too high in 12, which passes (rev-vdW-DF2 was 1.0 decades off, too high in 10, and passes). The 43 full layers' densities were 27% off, which misses. On metals the outcome was right for 42 of 43 molecules that react on heating, and 18 of 27 that leave whole, which misses. Another 5 of its slowest cases hadn't ended. No rate was checked for a precursor of Mo, Ru or Hf, on a native oxide, or for any precursor on a layer. The Si₃N₄ slab isn't in its lowest form. The values here count from the slab as it was prepared, unless they say otherwise.", "definitions": "Energies are electronic ones, in eV, with no zero-point term. A binding energy, a top and a reaction energy count from the surface and the molecule apart, and are negative where they lie lower. A reaction's top is its highest saddle, or what stands in for one, and its products may lie higher still. Its barrier is that top above the whole molecule's bound state, as it's given. No barrier was searched between that state and the gas or a path's start, so the desorption barrier is taken as the binding's size. A reaction's values are those of the site where its path was followed, and its product may lie lower at another. A table of the fastest reaction's rates takes each method's own fastest at each temperature. But on a layer each reaction's way in from the gas was followed too, and gives the top where it's the harder step. A layer's loss counts from the intact layer, with any co-reactant apart. It's that of one of the better-held molecules, so a weaker one may go sooner, and the last ones later. A method that has no value for it is given r²SCAN+rVV10's in the fates. Those and the uptakes are a freshly dosed layer's, before any co-reactant. A star marks what is bound to the surface, and ·H a molecule or ligand that has taken up a hydrogen.", "rates": {"about": "Rates are by transition-state theory, from each named method's energies on r²SCAN+rVV10's structures, with a value for each temperature. The spread is the range of the methods' logarithms. rev-vdW-DF2 and optB88-vdW are close kin, so their agreement shows little. Gases are ideal, with their translation, rigid rotation, symmetry number and spin. Calculated vibrations are r²SCAN+rVV10's harmonic ones, of the whole molecule and of the surface's light atoms that it engages. A small imaginary one counts as real, and any under 50 cm⁻¹ is raised to that. Estimated vibrations come from a rule of ours, which turns a gas's rigid motions into soft vibrations and is fitted to calculated ones, so their prefactors are only typical ones. On 919 calculated states, most of them outside that fit, it misses the free energy's thermal part by 12% on average (about 13-fold in a rate at 280 °C), and by far more with bulky ligands, so it's shifted to match a like calculated state where there is one. For a bulky precursor that is bonded or reacting on an insulator's layer, that shift instead comes from fits of ours to how tightly its structure is held, made on about 4,000 calculated states. With each face left out in turn, they miss those states' thermal part by 5% on average (about threefold in a rate at 250 °C). They're less sure in the most crowded states, and at a top that is no saddle. On a conductor's layer the same fits are used, and are less sure, since they were made on insulators. They're corrected there by half of their mean miss on the clean face, for that precursor or else for others. Every site is taken to cover 0.2 nm², to match the calculated one, to ignore its neighbours and to trap each molecule that strikes it while it's empty. Desorption follows from that by detailed balance. “At once” marks a constant over kT/h, about 10¹³ s⁻¹, where this theory fails and no spread is given. A reaction's rate is how fast an unreacted site is converted for good, if that were its only reaction. A product can fall back until its by-product leaves, or until a further step uses it up, which is assumed to take a second. Only the time that a site spends unreacted is counted, so a rate can exceed that step's. A layer's group that leaves as a molecule counts as lost only once it's in the gas. An H atom that splits off an arriving molecule on a metal is assumed not to return. The rate includes the wait for a molecule, so it can't exceed the collisions, and methods that all reach that limit may still differ on the barrier. Tunnelling, other conformers and a weakly bound molecule's free gliding are left out, so the spread isn't the whole error. These are single steps on an ideal face, and not rates of growth.", "celsius": [150, 250, 350], "pressures_Pa": {"precursor": 10, "inhibitor": 100, "co-reactant": 100}}, "surfaces": {"TiN(100)": {"is": "bare TiN(100)", "work_function_eV": {"r²SCAN+rVV10": 2.78}}, "Si₃N₄": {"is": "amorphous Si₃N₄ with 4.3 NH₂ and 4.3 NH per nm²", "note": "This is one patch of 1.2 nm² of one glass, whose sites differ from each other and from other patches'. Its top has tetrahedra that share an edge, which may be unusually reactive.", "slab's_band_edges_from_the_vacuum_eV": {"r²SCAN+rVV10": {"highest_filled": -4.53, "lowest_empty": -0.76}, "HSE06-D3(BJ)": {"highest_filled": -5.15, "lowest_empty": -0.75}}}}, "precursor_on_the_clean_surfaces": {"TiN(100)": {"cell": "1.78 nm², 160 atoms before the gas, 3×3 k-points and 510 eV", "doubts": ["Some of these results are doubtful; see the notes after them."], "whole_molecule": {"held_by": "1 bond between its Co and the face's N and 2 bonds between its N and the face's Ti", "shortest_distances_Å": {"its Co to the face's N": 1.92, "its N to the face's Ti": 2.19}, "its_most_stretched_bond": "Co–N, by 33%", "bader_charge_of_the_bound_molecule_e": -0.57, "binding_energy_eV": {"r²SCAN+rVV10": -2.99, "rev-vdW-DF2": -2.87, "optB88-vdW": -3.27, "spread": "0.40 eV (13%)"}, "vibrations": "calculated", "desorption": {"log10_prefactor_per_second_at_250_C": 23.5, "log10_rate_constant_per_second": {"r²SCAN+rVV10": [-11.2, 0.0], "rev-vdW-DF2": [-9.7, -3.3, 1.0], "optB88-vdW": [-14.5, -7.2, -2.3]}}}, "fastest_reaction_by_r²SCAN+rVV10_at_250_C": {"equation": "Co(iPr-amd)₂ → C₁₆H₃₃CoN₄* + H*, by C–H scission, with the H going to the face's N", "doubts": ["Some of these results are doubtful; see the notes after them."], "sort": "scission of one of its C–H bonds at the face's N", "lengths_at_its_top_Å": {"C–H, parting": 1.53, "H–N, forming": 1.21}, "reaction_energy_eV": {"r²SCAN+rVV10": -1.68, "rev-vdW-DF2": -1.78, "optB88-vdW": -2.1, "spread": "0.42 eV (25%)"}, "vibrations": "calculated", "log10_prefactor_per_second_at_250_C": 11.4, "notes_on_the_results": {"doubts": ["By r²SCAN+rVV10 at 250 °C its product mostly falls back, so its rate rests on the assumed further step, and would be higher if that is quicker."]}}, "notes_on_the_results": {"doubts": ["The bound molecule has a bond far longer than in the gas (Co–N, by 33%), so it's only loosely called whole."]}}, "Si₃N₄": {"whole_molecule": {"held_by": "1 hydrogen bond between its N and the face's H", "shortest_distances_Å": {"its N to the face's H": 2.15}, "bader_charge_of_the_bound_molecule_e": -0.01, "binding_energy_eV": {"r²SCAN+rVV10": -1.25, "rev-vdW-DF2": -1.12, "optB88-vdW": -1.53, "HSE06-D3(BJ)": -1.39, "ωB97M-V": -1.4, "spread": "0.41 eV (33%)"}, "vibrations": "calculated", "desorption": {"log10_prefactor_per_second_at_250_C": 19.3, "log10_rate_constant_per_second": {"r²SCAN+rVV10": [5.7, 8.3, 10.1], "rev-vdW-DF2": [7.3, 9.6, 11.1], "optB88-vdW": [5.6, 7.8], "HSE06-D3(BJ)": [4.0, 7.0, 8.9], "ωB97M-V": [6.9, 8.9]}}}, "fastest_reaction_by_r²SCAN+rVV10_at_250_C": {"equation": "N–H* + Co(iPr-amd)₂ → N–Co(iPr-amd)* + HiPr-amd", "sort": "exchange of its iPr-amd with the face's N–H", "lengths_at_its_top_Å": {"N–H, parting": 1.3, "H–N, forming": 1.33, "Co–N, forming": 2.0}, "the_same_with_the_product_settled_to_a_lower_form_which_the_rates_do_not_use_eV": {"rev-vdW-DF2": -0.17, "optB88-vdW": -0.33, "HSE06-D3(BJ)": -0.43, "ωB97M-V": -0.3}, "desorption_barrier_of_the_by_product_eV": {"r²SCAN+rVV10": 1.07, "rev-vdW-DF2": 0.95, "optB88-vdW": 1.25, "HSE06-D3(BJ)": 0.99, "ωB97M-V": 1.14, "spread": "0.30 eV (28%)"}, "vibrations": "calculated", "log10_prefactor_per_second_at_250_C": 10.0}}}, "inhibitor_on_the_clean_surfaces": {"TiN(100)": {"cell": "1.16 nm², 104 atoms before the gas, 3×3 k-points and 510 eV", "whole_molecule": {"held_by": "1 bond between its N and the face's Ti", "shortest_distances_Å": {"its N to the face's Ti": 2.37}, "bader_charge_of_the_bound_molecule_e": -0.05, "binding_energy_eV": {"r²SCAN+rVV10": -1.35, "rev-vdW-DF2": -1.16, "optB88-vdW": -1.31, "spread": "0.19 eV (14%)"}, "vibrations": "calculated", "desorption": {"log10_prefactor_per_second_at_250_C": 17.6, "log10_rate_constant_per_second": {"r²SCAN+rVV10": [2.8, 5.7, 7.6], "rev-vdW-DF2": [5.0, 7.5, 9.1], "optB88-vdW": [3.2, 6.0, 7.9], "spread": [2.2, 1.8]}}}, "fastest_reaction_by_r²SCAN+rVV10_at_250_C": {"equation": "aniline → NHPh* + H*, by N–H scission, with the H going to the face's N", "doubts": ["Some of these results are doubtful; see the notes after them."], "sort": "scission of its N–H bond at the face's N", "lengths_at_its_top_Å": {"N–H, parting": 1.37, "H–N, forming": 1.25}, "bader_charge_of_the_gas's_atoms_at_its_end_e": -0.31, "vibrations": "calculated and estimated", "log10_prefactor_per_second_at_250_C": 12.7, "notes_on_the_results": {"doubts": ["By r²SCAN+rVV10 at 250 °C its H could return within a second, so its rate holds only if that H is carried off."]}}, "other_reactions": [{"equation": "aniline → C₆H₆N* + H*, by C–H scission, on the face's metal atoms", "doubts": ["Some of these results are doubtful; see the notes after them."], "notes_on_the_results": {"doubts": ["Its reaction energy is that of a lower form of the product, to which no way was calculated."]}}, {"equation": "aniline → C₆H₆N* + H*, by C–H scission, with the H going to the face's N", "notes_on_the_results": {"doubts": ["At 250 °C its product mostly falls back."]}}]}, "Si₃N₄": {"cell": "1.16 nm², 105 atoms before the gas, 1×1 k-points and 510 eV", "whole_molecule": {"held_by": "1 hydrogen bond between its H and the face's N", "shortest_distances_Å": {"its H to the face's N": 2.11}, "bader_charge_of_the_bound_molecule_e": -0.02, "binding_energy_eV": {"r²SCAN+rVV10": -0.89, "rev-vdW-DF2": -0.82, "optB88-vdW": -0.97, "HSE06-D3(BJ)": -0.98, "ωB97M-V": -0.91, "spread": "0.16 eV (18%)"}, "vibrations": "calculated", "desorption": {"log10_prefactor_per_second_at_250_C": 17.1, "log10_rate_constant_per_second": {"r²SCAN+rVV10": [7.8, 9.6, 10.8], "rev-vdW-DF2": [8.7, 10.3, 11.4], "optB88-vdW": [6.8, 8.8, 10.1], "HSE06-D3(BJ)": [6.8, 8.8, 10.1], "ωB97M-V": [7.6, 9.4, 10.7], "spread": [1.9, 1.3]}}}, "fastest_reaction_by_r²SCAN+rVV10_at_250_C": {"equation": "aniline → NHPh* + H*, by N–H scission, opening one of the face's Si–N bonds", "sort": "scission of its N–H bond", "lengths_at_its_top_Å": {"N–H, parting": 1.36, "N–Si, parting": 1.89, "H–N, forming": 1.26, "N–Si, forming": 2.05}, "bader_charge_of_the_gas's_atoms_at_its_end_e": -0.46, "vibrations": "calculated", "log10_prefactor_per_second_at_250_C": 11.9}, "other_reactions": [{"equation": "NH₂* + aniline → NHPh* + NH₃"}]}}, "inhibitor_layers": {"TiN(100)": {"form": "a layer of C₆H₆N from aniline, held by N–Ti bonds (aniline → C₆H₆N* + ½ H₂)", "doubts": ["Some of these results are doubtful; see the notes after them."], "molecules_in_the_cell": 8, "height_Å": 6.5, "bonds_to_the_face": {"N–Ti": {"for_each_molecule": 1.0, "mean_Å": 1.97}}, "share_of_the_face_hidden_from_above": 0.92, "widest_opening_from_above_Å": 0.9, "widest_opening_with_one_missing_Å": 2.0, "energy_of_adding_the_first_eV": {"r²SCAN+rVV10": -1.27, "rev-vdW-DF2": -0.99, "optB88-vdW": -1.19, "spread": "0.28 eV (22%)"}, "loss_by_H₂": {"equation": "C₆H₆N* + H₂ → aniline + H*", "note": "In r²SCAN+rVV10 its top is crossed far faster than this, and the rate is set by the escape of what leaves.", "reaction_energy_with_the_by_product_adsorbed_eV": {"r²SCAN+rVV10": -0.02, "rev-vdW-DF2": 0.06, "optB88-vdW": 0.09, "spread": "0.11 eV"}, "reaction_energy_with_the_by_product_in_the_gas_eV": {"r²SCAN+rVV10": 1.66, "rev-vdW-DF2": 1.6, "optB88-vdW": 1.86, "spread": "0.26 eV (16%)"}, "vibrations": "calculated", "log10_rate_per_molecule_per_second": {"r²SCAN+rVV10": [-11.3, -7.4, -4.8], "rev-vdW-DF2": [-10.7, -6.9], "optB88-vdW": [-13.8, -9.4, -6.5]}}, "notes_on_the_results": {"doubts": ["The program warned of the cell with 4 molecules (density in vacuum).", "The program warned of the cell with 5 molecules (density in vacuum).", "The program warned of the cell with 6 molecules (density in vacuum).", "The program warned of the cell with 7 molecules (density in vacuum).", "The program warned of the cell with 8 molecules (density in vacuum).", "The program warned of the cell with 9 molecules (density in vacuum).", "The program warned of the layer with a hole (density in vacuum)."]}}, "Si₃N₄": {"no_layer": "No layer was built, since by r²SCAN+rVV10 the whole molecule leaves within a second even at 100 °C, and no reaction that was found would leave a lasting product within an hour at 1 kPa and up to 400 °C."}}, "precursor_on_a_full_layer": {"TiN(100)": {"cell": "1.78 nm², with 264 atoms in the slab and its layer, 2×2 k-points and a cutoff of 510 eV", "whole_molecule": {"held_by": "no bond or hydrogen bond, going by distances", "shortest_distances_Å": {"its N to an inhibitor's H": 2.47}, "bader_charge_of_the_bound_molecule_e": 0.0, "binding_energy_eV": {"r²SCAN+rVV10": -0.75, "rev-vdW-DF2": -0.68, "optB88-vdW": -1.03, "spread": "0.35 eV (47%)"}, "vibrations": "estimated", "desorption": {"log10_rate_constant_per_second": {"r²SCAN+rVV10": [12.9, "at once", "at once"], "rev-vdW-DF2": ["at once", "at once", "at once"], "optB88-vdW": [9.6, 11.7, 13.1]}}}}}, "precursor_on_a_layer_with_one_molecule_missing": {"TiN(100)": {"cell": "1.78 nm², with 251 atoms in the slab and its layer, 2×2 k-points and a cutoff of 510 eV", "whole_molecule": {"held_by": "no bond or hydrogen bond, going by distances", "shortest_distances_Å": {"its H to an inhibitor's H": 2.09}, "height_of_its_Co_above_the_undisturbed_layer's_highest_heavy_atom_Å": 2.9, "bader_charge_of_the_bound_molecule_e": -0.01, "binding_energy_eV": {"r²SCAN+rVV10": -0.84, "rev-vdW-DF2": -0.68, "optB88-vdW": -1.07, "spread": "0.39 eV (46%)"}, "vibrations": "estimated", "desorption": {"log10_rate_constant_per_second": {"r²SCAN+rVV10": [11.8, "at once", "at once"], "rev-vdW-DF2": ["at once", "at once", "at once"], "optB88-vdW": [9.2, 11.4, 12.8]}}}, "fastest_reaction_by_r²SCAN+rVV10_at_250_C": {"equation": "[C₆H₅N]H* + Co(iPr-amd)₂ → [C₆H₅N]Co(iPr-amd)* + HiPr-amd, where the inhibitor's group is in square brackets", "doubts": ["Its way in between the inhibitors wasn't followed all the way from the gas, and may have a higher point."], "sort": "an attack at the inhibitor's own N–H", "lengths_at_its_top_Å": {"N–H, parting": 1.43, "H–N, forming": 1.27, "Co–N, forming": 3.11}, "reaction_energy_with_the_by_product_in_the_gas_eV": {"r²SCAN+rVV10": 1.35, "rev-vdW-DF2": 0.99, "optB88-vdW": 0.74, "spread": "0.61 eV (45%)"}, "vibrations": "estimated", "log10_prefactor_per_second_at_250_C": 8.6}, "other_reactions": [{"equation": "Co(iPr-amd)₂ → C₁₆H₃₃CoN₄* + H*, by C–H scission, with the H going to the face's N", "doubts": ["Some of these results are doubtful; see the notes after them."], "r²SCAN+rVV10": {"reaction_energy_eV": 1.46}, "notes_on_the_results": {"doubts": ["At 250 °C its product mostly falls back.", "Its saddle wasn't followed down to the reactants and the products."]}}]}}, "comparison": {"about": "These are calculated steps on ideal slabs, and no forecast of whether or where a film grows, even where the methods agree. A rule that we built on such steps called 22 of 50 published cases of selective deposition rightly (44%), where always saying “no selectivity” gets 25. What follows comes from the same states as the rates above. The precursor's uptake is how often an empty site gains it for at least a second. Where the bound molecule stays that long, every collision is assumed to count, less any that a calculated saddle before that state turns back. Otherwise it's the collisions times the chance of its likeliest reaction that leaves its central atom there. It has a range where a product can fall back or carry that atom off, or where the whole molecule, if it ignored its neighbours, would fill most sites but leaves within a second, as the further step that uses that state up takes a second or no time. Where r²SCAN+rVV10 has a by-product leave within that second, its calculated exit is the further step, and gives no range. By our own criterion the inhibitor stays where a lone molecule takes the layer's form within 100 s at 100 Pa, and then can't return to the gas within a second. A form that loses an H to a metal, or an acidic one to a bare metallic nitride's N or a metal's adsorbed O (whose hop to the metal is assumed), stays instead unless it's over 0.2 eV uphill in free energy, with that H adsorbed or gone as H₂ at 0.1 Pa, and always where we lack the H's energy. The layer is then taken to be complete, unless heat removes one of its molecules, or takes one over the top of a scission on a metal (other than a β hydrogen's), within a second, which may only thin it, and the precursor then has no rate. Nor has it where a form that wouldn't last crosses such a top, or loses one of two fragments other than H, sooner than it returns to the gas. Otherwise, where no form stays the surface is taken to be clean, though a few molecules may still break there, and where only another form does, whose layer wasn't calculated, the precursor has no rate. A layer is full by our own cut-off on what a further molecule gains, and a missing molecule's site is as it was before the inhibitor came. Further bonds, cross-links and reactions of a molecule's leftover ligands are left out, and only a few sorts of loss were searched. A form that has given off a by-product is assumed not to return, though on a hydroxylated oxide it might, by taking a neighbouring OH's proton.", "the_inhibitor's_fate": {"TiN(100)": {"note": "These leave out its decomposition, which has no calculated rate.", "r²SCAN+rVV10": ["stays unless it decomposes", "stays unless it decomposes", "stays unless it decomposes"], "rev-vdW-DF2": ["stays unless it decomposes", "stays unless it decomposes", "stays unless it decomposes"], "optB88-vdW": ["stays unless it decomposes", "stays unless it decomposes", "stays unless it decomposes"]}, "Si₃N₄": {"r²SCAN+rVV10": ["reacts too slowly to stay", "reacts too slowly to stay", "reacts too slowly to stay"], "rev-vdW-DF2": ["reacts too slowly to stay", "reacts too slowly to stay", "reacts too slowly to stay"], "optB88-vdW": ["reacts too slowly to stay", "reacts too slowly to stay", "reacts too slowly to stay"], "HSE06-D3(BJ)": ["reacts too slowly to stay", "reacts too slowly to stay", "reacts too slowly to stay"], "ωB97M-V": ["reacts too slowly to stay", "reacts too slowly to stay", "reacts too slowly to stay"]}}, "log10_of_the_precursor's_uptake_on_TiN(100)_over_that_on_Si₃N₄": {"without the inhibitor": {"rev-vdW-DF2": [3.4, "-6.7 to 4.3"], "optB88-vdW": [0.8, 1.1]}}, "at_250_C": {"the inhibitor": "By r²SCAN+rVV10, on TiN(100) the inhibitor stays unless it decomposes, and on Si₃N₄ it reacts too slowly to stay. On TiN(100) the layer's form lasts only if the H that it loses is carried off. On TiN(100) no rate is given for the layer's loss by heat.", "without the inhibitor": "By r²SCAN+rVV10, on TiN(100) the precursor binds by 3.0 eV and stays, and is assumed to be taken up at every collision, which is an upper limit, as any barrier on its way in is left out. On TiN(100) its bound state already has a bond far longer than in the gas, and so is partly reacted. On Si₃N₄ the precursor is taken up by reacting (N–H* + Co(iPr-amd)₂ → N–Co(iPr-amd)* + HiPr-amd), at about 10^3 s⁻¹. On Si₃N₄ part of that reaction's way has no calculated top, so the rate may be too high. Its calculated uptake is at least tenfold faster on TiN(100) by all 3 methods. It's over 1 s⁻¹ on both by all 3 methods."}}, "run_times": {"about": "Measured hours of all the calculations that this pair draws on, most of which other records share. A card is a GPU.", "programs": ["dft", "dft", "PET-MAD-S 1.6.0", "dft-python", "simple-dftd3 1.7"], "r²SCAN+rVV10": {"core_hours": 7952.9}, "rev-vdW-DF2": {"core_hours": 227.62}, "optB88-vdW": {"core_hours": 225.34}, "HSE06-D3(BJ)": {"core_hours": 82.43, "card_hours": 0.05}, "ωB97M-V": {"core_hours": 282.13, "card_hours": 0.1}, "searches, and other runs": {"core_hours": 887.63, "card_hours": 0.22}}}